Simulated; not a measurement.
{"formula": "CoIr4Al5", "space_group": "P4/mmm", "property": "magnetic ground state among collinear orders", "method": {"name": "r²SCAN", "program": "dft", "known_error": "On metals of V to Ni other than oxides and halides in our tests, it told rightly whether a magnet has a net moment or is an antiferromagnet in 82 of 96, made strong magnets' net moments 14% too large on average, and gave moments to 13 of 22 that have no magnetic order. Its competing phases and elements may have used any of our builds. Put on one zero, their energies agreed within 0.13 meV per atom in nine of ten, but about one magnetic run in fifty ended in another state."}, "notes": ["The moments are spins alone, and a site's is that within a sphere whose radius is about 0.4 of its atom's shortest bond.", "A label such as Ir1 counts that element's sites, in the structure's order.", "The values with spin–orbit coupling rest on a further run, with no atom moved and the spins started along c. All the others leave it out.", "r²SCAN puts the magnetic metals Cr, Fe and Co too low in energy beside many of their compounds, so one that has been made can seem unstable, most of all where that element is among its competing phases.", "Plain r²SCAN's moments in the antiferromagnetic metals that we tested were about right where the measured ones are large, but 1 to 2 μB too high where those are about 2 μB or less. Plain r²SCAN also gives moments, small or large, to many metals that have no magnetic order."], "caution": "Some of these results are doubtful; see the notes after them.", "values": {"magnetic_order": "antiferromagnetic", "kind_of_order_is_decided_in_this_method": false, "net_moment_μB_per_formula_unit": 0.0, "site_moments_μB": {"Co": [0.84, -0.84], "Ir1": [0.04, -0.04]}, "with_spin_orbit": {"sizes_of_spin_moments_μB": {"Co": 0.84}}, "without_it_on_the_same_k_points": {"sizes_of_spin_moments_μB": {"Co": 0.83}}, "list_of_orders": [{"order": "spins opposed in none of the Co–Co pairs at 2.97 Å and half at 14.77 Å", "energy_meV_per_magnetic_atom": -1.3}, {"order": "the ground state's order (spins opposed in none of the Co–Co pairs at 2.97 Å and all at 14.77 Å)", "energy_meV_per_magnetic_atom": -0.6}, {"order": "parallel spins", "energy_meV_per_magnetic_atom": 0}, {"order": "spins opposed in 1/4 of the Co–Co pairs at 2.97 Å and none at 14.77 Å", "energy_meV_per_magnetic_atom": 40}, {"order": "spins opposed in all of the Co–Co pairs at 2.97 Å and all at 14.77 Å (0.4 μB on Co)", "energy_meV_per_magnetic_atom": 108}]}, "structure": {"cell": {"a": 2.969, "c": 14.773}, "sites": [["Co", "1a", 0, 0, 0], ["Ir", "2g", 0, 0, 0.1942], ["Ir", "2g", 0, 0, 0.3982], ["Al", "1d", 0.5, 0.5, 0.5], ["Al", "2h", 0.5, 0.5, 0.0903], ["Al", "2h", 0.5, 0.5, 0.2949]], "relaxed_in": "r²SCAN", "starting_structure": "a calculated one from the Open Quantum Materials Database"}, "ground_state": {"method": "r²SCAN", "program": "dft", "energy_above_hull_meV_per_atom": 6}, "notes_on_the_results": {"notes": ["By their coarse meshes of k-points, the list's energies can be several meV off.", "The magnetic order is undecided, since the lowest states are too close to rank with confidence. One of them has a net moment of 0.5 μB per formula unit, and the values are for another. Spins are parallel out to 13.28 Å, and opposed in all of the Co–Co pairs at 14.77 Å and in none at 14.85 Å. The spins form alternating (001) layers, 14.8 Å apart.", "This is the lowest state found from ten collinear starts. The list's distances and energies, per Co, are from rougher runs with fewer k-points, on the structure relaxed from parallel spins. With the full k-points, and relaxed only where that promised a gain, this state lies 1.7 meV per Co below parallel spins. Relaxing this order promised next to no gain, so its structure is the one to which the parallel start relaxed. The order that is lowest in the list ends 2.0 meV per Co above this one. The list leaves out further states, from +56 up."]}}